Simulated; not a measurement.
{"formula": "ScMgRh2", "space_group": "P4/mmm", "property": "Bader charges", "method": {"name": "r²SCAN, with Bader's analysis of the density", "program": "our DFT code", "known_error": "In our tests on over 100 crystals, our DFT code's and VASP's mean charges of an element differed by 0.01 e in the median, and by about 0.3 e at most, in perchlorates, where our DFT code's match a calculation with all the electrons."}, "notes": ["A Bader charge is not an oxidation state: in a salt it's usually smaller, and in an alloy it also counts how the atoms share the space.", "Our own script averages the atoms' charges, and gives any maximum of the density on a bond between two like atoms of a non-metal or metalloid to those atoms.", "Electrons between the atoms, as in an electride, count as an atom's unless the density has a maximum there."], "structure": {"cell": {"a": 4.418, "c": 3.189}, "sites": [["Sc", "1a", 0, 0, 0], ["Mg", "1c", 0.5, 0.5, 0], ["Rh", "2e", 0, 0.5, 0.5]], "relaxed_in": "r²SCAN", "starting_structure": "a calculated one from the Alexandria database"}, "values": {"mean_charges_e": {"Sc": 1.56, "Mg": 1.58, "Rh": -1.57}, "mean_basin_volumes_Å3": {"Sc": 9.8, "Mg": 5.2, "Rh": 23.6}}, "ground_state": {"method": "r²SCAN", "program": "our DFT code", "energy_above_hull_meV_per_atom": 0, "magnetic_order": "none"}, "run_times": {"this_property": ["Our DFT code, r²SCAN single point with Bader charges (4 atoms, 3,328 k-points): 15 s on 4 vCPUs (AMD EPYC)."]}}